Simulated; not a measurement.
{"formula": "LaSF", "space_group": "P-6m2", "property": "spin–orbit splittings at the band edges", "method": {"name": "r²SCAN with spin–orbit coupling", "program": "dft", "known_error": "In our tests on 11 semiconductors with no atom heavier than tellurium, r²SCAN's split-off energies were typically 5% under the measured ones (in Carrier and Wei, arXiv:cond-mat/0403409), while its gaps are usually too narrow, and its spin splittings have had only one test against measurement (Sakano et al., arXiv:1205.3005)."}, "notes": ["The bands, and so the gap, were made self-consistent with spin–orbit coupling, with no atom moved.", "The remaining notes are on the crystal's structure and ground state.", "The gap in r²SCAN is typically 20 to 30% too narrow, by our tests."], "caution": "The crystal's structure or ground state is in some doubt; see the notes after the results.", "values": {"r²SCAN_gap_without_the_coupling_eV": 2.02, "r²SCAN_gap_with_the_coupling_eV": 1.97, "valence_top_at": "Γ", "conduction_bottom_at": "Γ", "valence_split_off_energy_eV": 0.17, "valence_spin_splitting_meV": 0, "valence_spin_splitting_coefficient_α_eV_Å": "under 0.05", "conduction_spin_splitting_meV": 0, "conduction_spin_splitting_coefficient_α_eV_Å": "under 0.05"}, "measured": ["Measured on LaSF (P4/nmm): band gap 2.8 eV (optical absorption edge).", "Measured on LaSF (P4/nmm): band gap 2.71 eV (powder, diffuse reflectance).", "Measured on LaSF (tetragonal, PbFCl type, P4/nmm): optical gap 3.0 eV (diffuse reflectance)."], "structure": {"cell": {"a": 4.138, "c": 4.03}, "sites": [["La", "1a", 0, 0, 0], ["S", "1d", "1/3", "2/3", 0.5], ["F", "1e", "2/3", "1/3", 0]], "relaxed_in": "r²SCAN", "starting_structure": "a calculated one from the Alexandria database"}, "ground_state": {"method": "r²SCAN", "program": "dft", "energy_above_hull_meV_per_atom": 70, "magnetic_order": "none"}, "notes_on_the_results": {"notes": ["Without the coupling, the valence edge at Γ has three levels within 13 meV. With it, the second pair of levels there lies 6.8 meV lower than the first, and the third 171 meV lower. That fits one threefold level which the crystal field has split, with a split-off energy of 168 meV, though the levels' orbitals weren't examined.", "Without the coupling, the conduction edge isn't a threefold level that lies clear of the other bands, so it gets no split-off energy.", "Spins at the valence edge: the band's two branches lie within 1 meV of each other. Near Γ they have no splitting that is linear in k, or one with a coefficient under 0.05 eV Å. The fit gives about 0.007, which is too small to be resolved here.", "Spins at the conduction edge: the band's two branches lie within 1 meV of each other. Near Γ they have no splitting that is linear in k, or one with a coefficient under 0.05 eV Å.", "The remaining notes are on the crystal's structure and ground state.", "The crystal lies 70 meV per atom above another structure of this formula, a measured one (COD 1521890) in space group P4/nmm."]}, "run_times": {"this_property": ["r²SCAN+SOC single point with band energies (3 atoms, 6×6×6 k-mesh, with a search for the band edges over many further k-points): 16 s on 4 vCPUs (Intel Xeon)."]}}